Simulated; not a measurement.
{"material": "amorphous Hf₀.₅Si₀.₅O₁.₇₁N₀.₁₉ on GaN", "family": "amorphous insulators on GaN and silicon carbide", "design": {"channel": "GaN", "host": "Hf", "guest": "Si", "share": 0.5, "nitrogen": 0.1}, "what": "one periodic stack of amorphous Hf₀.₅Si₀.₅O₁.₇₁N₀.₁₉ and GaN(0001), with two interfaces", "formula": "Ga120Hf19H18N128O73Si19", "method": "Quenched from the melt with the learned potential PET-MAD, and partly relaxed in r²SCAN with the channel's inner planes held. The barriers use this stack's line-up, HSE06 edges for the channel, and dielectric-dependent PBE0 edges for the vibrating glass. The channel is two mirrored halves, whose backs are capped with hydrogen and face each other across a gap.", "check_against_measurements": {"summary": "Barriers for holes were compared with 18 photoemission values from three groups, mostly of simple oxides on GaN. A change of insulator within one group's values was 0.63 eV off, against 1.03 eV for predicting no change, but among the metal oxides alone it was hardly better than predicting no change. Barriers for electrons failed the same check (1.6 eV off, no better than no change), and oxynitrides, the interface's own dipole and the other properties are unchecked.", "properties": {"barrier for holes": {"bar": "missed, with an error in a change of 0.63 eV, where 0.5 was allowed and predicting no change gives 1.03", "least_change_taken_as_resolved": "0.65 eV"}}, "failed": {"barrier for electrons": "an error in a change of 1.63 eV, against a bar of 0.50 and 1.60 for predicting no change"}}, "known_limit": "Against 12 measured cases on GaN and SiC, ten of this method's conduction edges were within about 0.8 eV, as often high as low. MgO's was about 3 eV too low, and that of an oxide of Al and Ti 1.5 eV too high. So a change in the barrier for electrons between insulators was no better than predicting none.", "caveats": ["By our own rule, a cell is partly crystallised if its cations' strongest Bragg peak is over half a perfect crystal's. Glassy ones have 0.15 to 0.4 of it, and some lie between.", "The hybrid's gaps of these glasses can miss those of real films by about 2 eV either way. Silica's is 9.9 eV against a measured 8.9 (Afanas'ev and Stesmans, 2000), and MgO's barriers on GaN are 2.3 eV for holes and 0.1 for electrons, against a measured 1.2 and 2.8 (Supardan and colleagues, 2019)."], "against_photoemission": "This very pair wasn't compared. In the check's HfO₂ on GaN, the barrier for holes is 0.31 eV above the median of 2 series of measurements (whose values span 1.3 eV). In the check's SiO₂ on GaN, the barrier for holes is within 0.1 eV of the median of 2 series of measurements (whose values span 1.2 eV). Nitrogen moves the valence edge, and this design may miss by another amount.", "quench_ps": 13.8, "partly_crystallised": false, "strongest_bragg_peak_of_the_cations": 0.244, "barriers_ev": {"electrons": 2.41, "holes": 0.784}, "r2scan_gap_at_one_k_point_ev": 1.865, "largest_force_left_ev_angstrom": 0.137, "structure_from_learned_potential": {"lattice_angstrom": [[9.567, 5.524, 0.0], [-9.567, 5.524, 0.0], [0.0, 0.0, 44.104]], "sites_fractional": [["Ga", 0.9988, 0.505, 0.6354], ["Ga", 0.1611, 0.8347, 0.6394], ["Ga", 0.998, 0.0151, 0.6365], ["Ga", 0.152, 0.3139, 0.6353], ["Ga", 0.3234, 0.6574, 0.6392], ["Ga", 0.3376, 0.1695, 0.6343], ["Ga", 0.497, 0.5009, 0.6341], ["Ga", 0.6687, 0.8325, 0.6347], ["Ga", 0.5004, 0.0039, 0.639], ["Ga", 0.6654, 0.3375, 0.6321], ["Ga", 0.8311, 0.6709, 0.6361], ["Ga", 0.8296, 0.1721, 0.6351], ["N", 0.1664, 0.6717, 0.6224], ["N", 0.332, 0.9974, 0.623], ["N", 0.1718, 0.1645, 0.6193], ["N", 0.3222, 0.4915, 0.623], ["N", 0.4951, 0.8299, 0.6257], ["N", 0.4981, 0.3355, 0.6196], ["N", 0.6652, 0.6662, 0.6197], ["N", 0.8294, 0.0059, 0.6205], ["N", 0.6611, 0.1658, 0.6208], ["N", 0.8354, 0.5055, 0.6206], ["N", 0.9977, 0.8425, 0.6238], ["N", 0.999, 0.3375, 0.6218], ["Ga", 0.1673, 0.6681, 0.578], ["Ga", 0.3331, 0.9989, 0.5782], ["Ga", 0.1674, 0.1663, 0.5761], ["Ga", 0.3316, 0.499, 0.5779], ["Ga", 0.4989, 0.8329, 0.5787], ["Ga", 0.499, 0.3334, 0.5762], ["Ga", 0.6671, 0.6665, 0.5764], ["Ga", 0.8333, 0.0007, 0.5769], ["Ga", 0.6655, 0.1655, 0.5769], ["Ga", 0.8343, 0.5014, 0.5767], ["Ga", 0.0003, 0.835, 0.5784], ["Ga", 0.0, 0.3342, 0.5771], ["N", 0.0, 0.5, 0.5628], ["N", 0.1667, 0.8333, 0.5628], ["N", 0.0, 0.0, 0.5628], ["N", 0.1667, 0.3333, 0.5628], ["N", 0.3333, 0.6667, 0.5628], ["N", 0.3333, 0.1667, 0.5628], ["N", 0.5, 0.5, 0.5628], ["N", 0.6667, 0.8333, 0.5628], ["N", 0.5, 0.0, 0.5628], ["N", 0.6667, 0.3333, 0.5628], ["N", 0.8333, 0.6667, 0.5628], ["N", 0.8333, 0.1667, 0.5628], ["Ga", 0.0, 0.5, 0.5184], ["Ga", 0.1667, 0.8333, 0.5184], ["Ga", 0.0, 0.0, 0.5184], ["Ga", 0.1667, 0.3333, 0.5184], ["Ga", 0.3333, 0.6667, 0.5184], ["Ga", 0.3333, 0.1667, 0.5184], ["Ga", 0.5, 0.5, 0.5184], ["Ga", 0.6667, 0.8333, 0.5184], ["Ga", 0.5, 0.0, 0.5184], ["Ga", 0.6667, 0.3333, 0.5184], ["Ga", 0.8333, 0.6667, 0.5184], ["Ga", 0.8333, 0.1667, 0.5184], ["N", 0.1667, 0.6667, 0.5039], ["N", 0.3333, 1.0, 0.5039], ["N", 0.1667, 0.1667, 0.5039], ["N", 0.3333, 0.5, 0.5039], ["N", 0.5, 0.8333, 0.5039], ["N", 0.5, 0.3333, 0.5039], ["N", 0.6667, 0.6667, 0.5039], ["N", 0.8333, 1.0, 0.5039], ["N", 0.6667, 0.1667, 0.5039], ["N", 0.8333, 0.5, 0.5039], ["N", 0.0, 0.8333, 0.5039], ["N", 1.0, 0.3333, 0.5039], ["Ga", 0.1667, 0.6667, 0.4595], ["Ga", 0.3333, 1.0, 0.4595], ["Ga", 0.1667, 0.1667, 0.4595], ["Ga", 0.3333, 0.5, 0.4595], ["Ga", 0.5, 0.8333, 0.4595], ["Ga", 0.5, 0.3333, 0.4595], ["Ga", 0.6667, 0.6667, 0.4595], ["Ga", 0.8333, 1.0, 0.4595], ["Ga", 0.6667, 0.1667, 0.4595], ["Ga", 0.8333, 0.5, 0.4595], ["Ga", 0.0, 0.8333, 0.4595], ["Ga", 1.0, 0.3333, 0.4595], ["N", 0.0, 0.5, 0.445], ["N", 0.1667, 0.8333, 0.445], ["N", 0.0, 0.0, 0.445], ["N", 0.1667, 0.3333, 0.445], ["N", 0.3333, 0.6667, 0.445], ["N", 0.3333, 0.1667, 0.445], ["N", 0.5, 0.5, 0.445], ["N", 0.6667, 0.8333, 0.445], ["N", 0.5, 0.0, 0.445], ["N", 0.6667, 0.3333, 0.445], ["N", 0.8333, 0.6667, 0.445], ["N", 0.8333, 0.1667, 0.445], ["Ga", 0.0, 0.5, 0.4006], ["Ga", 0.1667, 0.8333, 0.4006], ["Ga", 0.0, 0.0, 0.4006], ["Ga", 0.1667, 0.3333, 0.4006], ["Ga", 0.3333, 0.6667, 0.4006], ["Ga", 0.3333, 0.1667, 0.4006], ["Ga", 0.5, 0.5, 0.4006], ["Ga", 0.6667, 0.8333, 0.4006], ["Ga", 0.5, 0.0, 0.4006], ["Ga", 0.6667, 0.3333, 0.4006], ["Ga", 0.8333, 0.6667, 0.4006], ["Ga", 0.8333, 0.1667, 0.4006], ["N", 0.1667, 0.6667, 0.3861], ["N", 0.3333, 1.0, 0.3861], ["N", 0.1667, 0.1667, 0.3861], ["N", 0.3333, 0.5, 0.3861], ["N", 0.5, 0.8333, 0.3861], ["N", 0.5, 0.3333, 0.3861], ["N", 0.6667, 0.6667, 0.3861], ["N", 0.8333, 1.0, 0.3861], ["N", 0.6667, 0.1667, 0.3861], ["N", 0.8333, 0.5, 0.3861], ["N", 0.0, 0.8333, 0.3861], ["N", 1.0, 0.3333, 0.3861], ["H", 0.3333, 1.0, 0.363], ["H", 0.1667, 0.1667, 0.363], ["H", 0.3333, 0.5, 0.363], ["H", 0.5, 0.8333, 0.363], ["H", 0.6667, 0.6667, 0.363], ["H", 0.6667, 0.1667, 0.363], ["H", 0.8333, 0.5, 0.363], ["H", 0.0, 0.8333, 0.363], ["H", 1.0, 0.3333, 0.363], ["Ga", 0.002, 0.5037, 0.9997], ["Ga", 0.164, 0.8335, 0.0032], ["Ga", 0.9955, 0.998, 0.002], ["Ga", 0.1666, 0.3374, 0.9983], ["Ga", 0.3302, 0.6673, 0.0021], ["Ga", 0.3287, 0.1606, 0.9965], ["Ga", 0.4998, 0.5015, 0.002], ["Ga", 0.6643, 0.8413, 0.0063], ["Ga", 0.4966, 0.0064, 0.9987], ["Ga", 0.6797, 0.336, 0.9983], ["Ga", 0.8269, 0.6601, 0.0028], ["Ga", 0.8395, 0.1785, 0.9973], ["N", 0.1661, 0.6677, 0.016], ["N", 0.331, 0.0026, 0.0152], ["N", 0.1661, 0.1679, 0.0123], ["N", 0.3336, 0.5001, 0.0155], ["N", 0.4957, 0.8376, 0.0144], ["N", 0.5018, 0.3308, 0.0106], ["N", 0.6628, 0.6718, 0.016], ["N", 0.8335, 0.006, 0.0152], ["N", 0.6671, 0.1631, 0.0149], ["N", 0.8379, 0.5012, 0.0164], ["N", 0.9925, 0.8308, 0.0152], ["N", 0.0059, 0.3409, 0.015], ["Ga", 0.1656, 0.6656, 0.0596], ["Ga", 0.3341, 0.0012, 0.0589], ["Ga", 0.1679, 0.168, 0.0579], ["Ga", 0.3326, 0.4994, 0.0592], ["Ga", 0.4982, 0.8344, 0.0594], ["Ga", 0.5007, 0.3316, 0.0575], ["Ga", 0.6662, 0.6667, 0.0602], ["Ga", 0.8345, 0.0028, 0.0595], ["Ga", 0.6673, 0.1658, 0.0582], ["Ga", 0.8343, 0.499, 0.0595], ["Ga", 0.999, 0.8328, 0.0595], ["Ga", 0.0008, 0.3344, 0.0586], ["N", 0.0, 0.5, 0.0734], ["N", 0.1667, 0.8333, 0.0734], ["N", 0.0, 0.0, 0.0734], ["N", 0.1667, 0.3333, 0.0734], ["N", 0.3333, 0.6667, 0.0734], ["N", 0.3333, 0.1667, 0.0734], ["N", 0.5, 0.5, 0.0734], ["N", 0.6667, 0.8333, 0.0734], ["N", 0.5, 0.0, 0.0734], ["N", 0.6667, 0.3333, 0.0734], ["N", 0.8333, 0.6667, 0.0734], ["N", 0.8333, 0.1667, 0.0734], ["Ga", 0.0, 0.5, 0.1178], ["Ga", 0.1667, 0.8333, 0.1178], ["Ga", 0.0, 0.0, 0.1178], ["Ga", 0.1667, 0.3333, 0.1178], ["Ga", 0.3333, 0.6667, 0.1178], ["Ga", 0.3333, 0.1667, 0.1178], ["Ga", 0.5, 0.5, 0.1178], ["Ga", 0.6667, 0.8333, 0.1178], ["Ga", 0.5, 0.0, 0.1178], ["Ga", 0.6667, 0.3333, 0.1178], ["Ga", 0.8333, 0.6667, 0.1178], ["Ga", 0.8333, 0.1667, 0.1178], ["N", 0.1667, 0.6667, 0.1323], ["N", 0.3333, 1.0, 0.1323], ["N", 0.1667, 0.1667, 0.1323], ["N", 0.3333, 0.5, 0.1323], ["N", 0.5, 0.8333, 0.1323], ["N", 0.5, 0.3333, 0.1323], ["N", 0.6667, 0.6667, 0.1323], ["N", 0.8333, 1.0, 0.1323], ["N", 0.6667, 0.1667, 0.1323], ["N", 0.8333, 0.5, 0.1323], ["N", 0.0, 0.8333, 0.1323], ["N", 1.0, 0.3333, 0.1323], ["Ga", 0.1667, 0.6667, 0.1767], ["Ga", 0.3333, 1.0, 0.1767], ["Ga", 0.1667, 0.1667, 0.1767], ["Ga", 0.3333, 0.5, 0.1767], ["Ga", 0.5, 0.8333, 0.1767], ["Ga", 0.5, 0.3333, 0.1767], ["Ga", 0.6667, 0.6667, 0.1767], ["Ga", 0.8333, 1.0, 0.1767], ["Ga", 0.6667, 0.1667, 0.1767], ["Ga", 0.8333, 0.5, 0.1767], ["Ga", 0.0, 0.8333, 0.1767], ["Ga", 1.0, 0.3333, 0.1767], ["N", 0.0, 0.5, 0.1912], ["N", 0.1667, 0.8333, 0.1912], ["N", 0.0, 0.0, 0.1912], ["N", 0.1667, 0.3333, 0.1912], ["N", 0.3333, 0.6667, 0.1912], ["N", 0.3333, 0.1667, 0.1912], ["N", 0.5, 0.5, 0.1912], ["N", 0.6667, 0.8333, 0.1912], ["N", 0.5, 0.0, 0.1912], ["N", 0.6667, 0.3333, 0.1912], ["N", 0.8333, 0.6667, 0.1912], ["N", 0.8333, 0.1667, 0.1912], ["Ga", 0.0, 0.5, 0.2356], ["Ga", 0.1667, 0.8333, 0.2356], ["Ga", 0.0, 0.0, 0.2356], ["Ga", 0.1667, 0.3333, 0.2356], ["Ga", 0.3333, 0.6667, 0.2356], ["Ga", 0.3333, 0.1667, 0.2356], ["Ga", 0.5, 0.5, 0.2356], ["Ga", 0.6667, 0.8333, 0.2356], ["Ga", 0.5, 0.0, 0.2356], ["Ga", 0.6667, 0.3333, 0.2356], ["Ga", 0.8333, 0.6667, 0.2356], ["Ga", 0.8333, 0.1667, 0.2356], ["N", 0.1667, 0.6667, 0.2501], ["N", 0.3333, 1.0, 0.2501], ["N", 0.1667, 0.1667, 0.2501], ["N", 0.3333, 0.5, 0.2501], ["N", 0.5, 0.8333, 0.2501], ["N", 0.5, 0.3333, 0.2501], ["N", 0.6667, 0.6667, 0.2501], ["N", 0.8333, 1.0, 0.2501], ["N", 0.6667, 0.1667, 0.2501], ["N", 0.8333, 0.5, 0.2501], ["N", 0.0, 0.8333, 0.2501], ["N", 1.0, 0.3333, 0.2501], ["H", 0.3333, 1.0, 0.2732], ["H", 0.1667, 0.1667, 0.2732], ["H", 0.3333, 0.5, 0.2732], ["H", 0.5, 0.8333, 0.2732], ["H", 0.6667, 0.6667, 0.2732], ["H", 0.6667, 0.1667, 0.2732], ["H", 0.8333, 0.5, 0.2732], ["H", 0.0, 0.8333, 0.2732], ["H", 1.0, 0.3333, 0.2732], ["Hf", 0.4147, 0.6156, 0.8551], ["O", 0.5028, 0.5102, 0.8447], ["Si", 0.2098, 0.3993, 0.8943], ["Si", 0.414, 0.5949, 0.7778], ["O", 0.4207, 0.7338, 0.7633], ["O", 0.744, 0.3839, 0.8368], ["Hf", 0.3179, 0.9781, 0.704], ["Hf", 0.6594, 0.249, 0.8728], ["Hf", 0.0663, 0.9934, 0.7515], ["O", 0.674, 0.954, 0.7823], ["O", 0.5048, 0.2832, 0.8558], ["O", 0.8276, 0.2196, 0.8573], ["O", 0.4897, 0.288, 0.7899], ["N", 0.7173, 0.2691, 0.7815], ["O", 0.6041, 0.8521, 0.7168], ["O", 0.9651, 0.9879, 0.9597], ["Si", 0.1484, 0.9774, 0.8273], ["O", 0.7642, 0.8161, 0.8738], ["O", 0.069, 0.1882, 0.7437], ["O", 0.7366, 0.566, 0.9677], ["O", 0.0143, 0.5253, 0.6783], ["O", 0.8166, 0.2044, 0.6763], ["O", 0.8404, 0.6449, 0.678], ["O", 0.9316, 0.6819, 0.9194], ["O", 0.0582, 0.3033, 0.9099], ["O", 0.8906, 0.9283, 0.7807], ["O", 0.2681, 0.2912, 0.8969], ["O", 0.048, 0.5088, 0.8271], ["Hf", 0.8948, 0.3336, 0.9327], ["O", 0.0525, 0.539, 0.8927], ["O", 0.8863, 0.9558, 0.7185], ["Si", 0.7302, 0.8284, 0.7072], ["O", 0.5422, 0.9053, 0.9073], ["Si", 0.828, 0.0214, 0.7971], ["O", 0.5547, 0.5872, 0.7783], ["Si", 0.3459, 0.5312, 0.9441], ["Si", 0.6035, 0.0198, 0.9341], ["O", 0.7042, 0.687, 0.726], ["Hf", 0.6531, 0.5011, 0.7003], ["O", 0.2366, 0.3681, 0.9573], ["Si", 0.8348, 0.7624, 0.8497], ["O", 0.7694, 0.5317, 0.7806], ["O", 0.1469, 0.0352, 0.9026], ["Hf", 0.989, 0.6729, 0.7081], ["N", 0.4812, 0.0252, 0.9562], ["Hf", 0.3075, 0.1589, 0.8725], ["O", 0.764, 0.3148, 0.9648], ["O", 0.1888, 0.4408, 0.8599], ["O", 0.498, 0.5462, 0.9578], ["Hf", 0.9272, 0.1529, 0.7065], ["N", 0.3424, 0.5523, 0.9065], ["O", 0.9645, 0.4615, 0.7751], ["Hf", 0.1072, 0.692, 0.9301], ["Hf", 0.7246, 0.9815, 0.8703], ["Hf", 0.7693, 0.7093, 0.7727], ["N", 0.2585, 0.466, 0.7631], ["Hf", 0.8702, 0.315, 0.8162], ["O", 0.2929, 0.3488, 0.7108], ["Si", 0.8165, 0.9452, 0.9421], ["O", 0.9386, 0.214, 0.9608], ["O", 0.781, 0.4114, 0.9029], ["N", 0.1752, 0.9769, 0.789], ["O", 0.9229, 0.1877, 0.7952], ["O", 0.9662, 0.7766, 0.7448], ["Hf", 0.1007, 0.146, 0.9276], ["Si", 0.5437, 0.1874, 0.7762], ["Si", 0.2866, 0.9185, 0.7799], ["O", 0.2633, 0.7002, 0.8593], ["O", 0.8767, 0.0268, 0.9107], ["Si", 0.353, 0.0264, 0.934], ["O", 0.3173, 0.8888, 0.7445], ["O", 0.7473, 0.6919, 0.8184], ["O", 0.525, 0.5191, 0.6744], ["O", 0.2886, 0.1131, 0.9538], ["O", 0.8278, 0.6218, 0.8645], ["Si", 0.8092, 0.4232, 0.7624], ["O", 0.9962, 0.8607, 0.8392], ["N", 0.8004, 0.4415, 0.725], ["O", 0.4376, 0.1163, 0.9025], ["O", 0.7237, 0.7785, 0.9448], ["O", 0.0282, 0.5182, 0.9569], ["N", 0.2482, 0.0902, 0.7286], ["O", 0.084, 0.3768, 0.7123], ["O", 0.8122, 0.9843, 0.8322], ["Si", 0.6597, 0.6125, 0.9437], ["O", 0.5316, 0.1256, 0.7401], ["Si", 0.8046, 0.5686, 0.8988], ["O", 0.6563, 0.554, 0.9107], ["Hf", 0.3967, 0.8998, 0.873], ["O", 0.2841, 0.6067, 0.6803], ["O", 0.1519, 0.823, 0.9628], ["Si", 0.1889, 0.35, 0.7362], ["O", 0.6614, 0.35, 0.6731], ["O", 0.7151, 0.1568, 0.9139], ["O", 0.5058, 0.0381, 0.6821], ["O", 0.3442, 0.5968, 0.8112], ["O", 0.1825, 0.1318, 0.8379], ["Hf", 0.6046, 0.4393, 0.8205], ["Hf", 0.6814, 0.2309, 0.7055], ["O", 0.2778, 0.8732, 0.9132], ["Si", 0.3497, 0.2408, 0.7096], ["O", 0.7471, 0.8358, 0.6714], ["Hf", 0.5528, 0.9374, 0.7492], ["O", 0.3253, 0.6497, 0.9607], ["O", 0.7581, 0.122, 0.7296], ["O", 0.1307, 0.6174, 0.7297], ["O", 0.0341, 0.1563, 0.6675], ["O", 0.4505, 0.0269, 0.7907], ["O", 0.345, 0.1683, 0.6766], ["O", 0.5089, 0.3287, 0.7217], ["N", 0.1497, 0.8276, 0.6829], ["O", 0.6989, 0.9797, 0.9576], ["Hf", 0.1684, 0.5867, 0.7806], ["O", 0.2704, 0.9675, 0.8494], ["Si", 0.1427, 0.5388, 0.6991], ["Si", 0.1216, 0.5496, 0.8601], ["O", 0.5728, 0.0545, 0.8566], ["O", 0.5298, 0.8169, 0.8561], ["O", 0.2215, 0.7699, 0.7966]]}, "structure_after_r2scan": {"lattice_angstrom": [[9.567, 5.524, 0.0], [-9.567, 5.524, 0.0], [0.0, 0.0, 44.104]], "sites_fractional": [["Ga", 0.0002, 0.5016, 0.6355], ["Ga", 0.1629, 0.8312, 0.6394], ["Ga", 0.9993, 0.0122, 0.6366], ["Ga", 0.1538, 0.3117, 0.6355], ["Ga", 0.325, 0.6542, 0.6389], ["Ga", 0.3382, 0.1657, 0.634], ["Ga", 0.4987, 0.4979, 0.6341], ["Ga", 0.6709, 0.8297, 0.6349], ["Ga", 0.502, 0.0013, 0.6387], ["Ga", 0.6674, 0.3351, 0.6323], ["Ga", 0.8322, 0.6682, 0.6365], ["Ga", 0.8311, 0.1694, 0.6355], ["N", 0.1676, 0.6681, 0.6223], ["N", 0.3332, 0.9943, 0.6227], ["N", 0.1728, 0.1623, 0.6193], ["N", 0.3243, 0.4889, 0.6228], ["N", 0.4971, 0.8273, 0.6255], ["N", 0.4996, 0.3324, 0.6196], ["N", 0.6667, 0.6635, 0.6197], ["N", 0.8306, 0.0035, 0.6206], ["N", 0.6631, 0.1639, 0.6208], ["N", 0.8373, 0.5036, 0.6206], ["N", 0.999, 0.8397, 0.6239], ["N", 0.0003, 0.3344, 0.6218], ["Ga", 0.1673, 0.6677, 0.5781], ["Ga", 0.3331, 0.9984, 0.5782], ["Ga", 0.1676, 0.1662, 0.5762], ["Ga", 0.3317, 0.4985, 0.578], ["Ga", 0.4992, 0.8326, 0.5789], ["Ga", 0.4994, 0.3332, 0.5763], ["Ga", 0.6674, 0.6663, 0.5766], ["Ga", 0.8333, 0.0007, 0.577], ["Ga", 0.6657, 0.1653, 0.5771], ["Ga", 0.8345, 0.5013, 0.5769], ["Ga", 0.0003, 0.8347, 0.5786], ["Ga", 0.0002, 0.3339, 0.5773], ["N", 0.0, 0.5, 0.5628], ["N", 0.1667, 0.8333, 0.5628], ["N", 0.0, 0.0, 0.5628], ["N", 0.1667, 0.3333, 0.5628], ["N", 0.3333, 0.6667, 0.5628], ["N", 0.3333, 0.1667, 0.5628], ["N", 0.5, 0.5, 0.5628], ["N", 0.6667, 0.8333, 0.5628], ["N", 0.5, 0.0, 0.5628], ["N", 0.6667, 0.3333, 0.5628], ["N", 0.8333, 0.6667, 0.5628], ["N", 0.8333, 0.1667, 0.5628], ["Ga", 0.0, 0.5, 0.5184], ["Ga", 0.1667, 0.8333, 0.5184], ["Ga", 0.0, 0.0, 0.5184], ["Ga", 0.1667, 0.3333, 0.5184], ["Ga", 0.3333, 0.6667, 0.5184], ["Ga", 0.3333, 0.1667, 0.5184], ["Ga", 0.5, 0.5, 0.5184], ["Ga", 0.6667, 0.8333, 0.5184], ["Ga", 0.5, 0.0, 0.5184], ["Ga", 0.6667, 0.3333, 0.5184], ["Ga", 0.8333, 0.6667, 0.5184], ["Ga", 0.8333, 0.1667, 0.5184], ["N", 0.1667, 0.6667, 0.5039], ["N", 0.3333, 1.0, 0.5039], ["N", 0.1667, 0.1667, 0.5039], ["N", 0.3333, 0.5, 0.5039], ["N", 0.5, 0.8333, 0.5039], ["N", 0.5, 0.3333, 0.5039], ["N", 0.6667, 0.6667, 0.5039], ["N", 0.8333, 1.0, 0.5039], ["N", 0.6667, 0.1667, 0.5039], ["N", 0.8333, 0.5, 0.5039], ["N", 0.0, 0.8333, 0.5039], ["N", 1.0, 0.3333, 0.5039], ["Ga", 0.1667, 0.6667, 0.4595], ["Ga", 0.3333, 1.0, 0.4595], ["Ga", 0.1667, 0.1667, 0.4595], ["Ga", 0.3333, 0.5, 0.4595], ["Ga", 0.5, 0.8333, 0.4595], ["Ga", 0.5, 0.3333, 0.4595], ["Ga", 0.6667, 0.6667, 0.4595], ["Ga", 0.8333, 1.0, 0.4595], ["Ga", 0.6667, 0.1667, 0.4595], ["Ga", 0.8333, 0.5, 0.4595], ["Ga", 0.0, 0.8333, 0.4595], ["Ga", 1.0, 0.3333, 0.4595], ["N", 0.0, 0.5, 0.445], ["N", 0.1667, 0.8333, 0.445], ["N", 0.0, 0.0, 0.445], ["N", 0.1667, 0.3333, 0.445], ["N", 0.3333, 0.6667, 0.445], ["N", 0.3333, 0.1667, 0.445], ["N", 0.5, 0.5, 0.445], ["N", 0.6667, 0.8333, 0.445], ["N", 0.5, 0.0, 0.445], ["N", 0.6667, 0.3333, 0.445], ["N", 0.8333, 0.6667, 0.445], ["N", 0.8333, 0.1667, 0.445], ["Ga", 0.0, 0.5, 0.4006], ["Ga", 0.1667, 0.8333, 0.4006], ["Ga", 0.0, 0.0, 0.4006], ["Ga", 0.1667, 0.3333, 0.4006], ["Ga", 0.3333, 0.6667, 0.4006], ["Ga", 0.3333, 0.1667, 0.4006], ["Ga", 0.5, 0.5, 0.4006], ["Ga", 0.6667, 0.8333, 0.4006], ["Ga", 0.5, 0.0, 0.4006], ["Ga", 0.6667, 0.3333, 0.4006], ["Ga", 0.8333, 0.6667, 0.4006], ["Ga", 0.8333, 0.1667, 0.4006], ["N", 0.1667, 0.6667, 0.3861], ["N", 0.3333, 1.0, 0.3861], ["N", 0.1667, 0.1667, 0.3861], ["N", 0.3333, 0.5, 0.3861], ["N", 0.5, 0.8333, 0.3861], ["N", 0.5, 0.3333, 0.3861], ["N", 0.6667, 0.6667, 0.3861], ["N", 0.8333, 1.0, 0.3861], ["N", 0.6667, 0.1667, 0.3861], ["N", 0.8333, 0.5, 0.3861], ["N", 0.0, 0.8333, 0.3861], ["N", 1.0, 0.3333, 0.3861], ["H", 0.3333, 1.0, 0.363], ["H", 0.1667, 0.1667, 0.363], ["H", 0.3333, 0.5, 0.363], ["H", 0.5, 0.8333, 0.363], ["H", 0.6667, 0.6667, 0.363], ["H", 0.6667, 0.1667, 0.363], ["H", 0.8333, 0.5, 0.363], ["H", 0.0, 0.8333, 0.363], ["H", 1.0, 0.3333, 0.363], ["Ga", 0.0006, 0.5015, 0.9994], ["Ga", 0.1695, 0.8385, 0.0], ["Ga", 0.9957, 0.9983, 0.0021], ["Ga", 0.165, 0.334, 0.9987], ["Ga", 0.331, 0.6647, 0.0006], ["Ga", 0.334, 0.1661, 0.9985], ["Ga", 0.5022, 0.5027, 0.0022], ["Ga", 0.6657, 0.8443, 0.0043], ["Ga", 0.4939, 0.0039, 0.9979], ["Ga", 0.683, 0.333, 0.9989], ["Ga", 0.8282, 0.6597, 0.0028], ["Ga", 0.8387, 0.1808, 0.9965], ["N", 0.1677, 0.6706, 0.014], ["N", 0.3312, 0.003, 0.0154], ["N", 0.1661, 0.1673, 0.0133], ["N", 0.3339, 0.4987, 0.0152], ["N", 0.495, 0.8348, 0.0138], ["N", 0.5072, 0.3346, 0.0114], ["N", 0.6655, 0.6741, 0.0154], ["N", 0.8346, 0.0063, 0.0151], ["N", 0.663, 0.1583, 0.0154], ["N", 0.8386, 0.5009, 0.0166], ["N", 0.9972, 0.8307, 0.0139], ["N", 0.0069, 0.3418, 0.0152], ["Ga", 0.1658, 0.6665, 0.0584], ["Ga", 0.3338, 0.0005, 0.0589], ["Ga", 0.1673, 0.1678, 0.0583], ["Ga", 0.3324, 0.4995, 0.0591], ["Ga", 0.4983, 0.8342, 0.0588], ["Ga", 0.5016, 0.3323, 0.0578], ["Ga", 0.6665, 0.6677, 0.0598], ["Ga", 0.834, 0.0026, 0.0592], ["Ga", 0.6664, 0.1649, 0.0584], ["Ga", 0.8343, 0.4989, 0.0597], ["Ga", 0.0002, 0.8328, 0.0588], ["Ga", 0.0006, 0.3344, 0.0586], ["N", 0.0, 0.5, 0.0734], ["N", 0.1667, 0.8333, 0.0734], ["N", 0.0, 0.0, 0.0734], ["N", 0.1667, 0.3333, 0.0734], ["N", 0.3333, 0.6667, 0.0734], ["N", 0.3333, 0.1667, 0.0734], ["N", 0.5, 0.5, 0.0734], ["N", 0.6667, 0.8333, 0.0734], ["N", 0.5, 0.0, 0.0734], ["N", 0.6667, 0.3333, 0.0734], ["N", 0.8333, 0.6667, 0.0734], ["N", 0.8333, 0.1667, 0.0734], ["Ga", 0.0, 0.5, 0.1178], ["Ga", 0.1667, 0.8333, 0.1178], ["Ga", 0.0, 0.0, 0.1178], ["Ga", 0.1667, 0.3333, 0.1178], ["Ga", 0.3333, 0.6667, 0.1178], ["Ga", 0.3333, 0.1667, 0.1178], ["Ga", 0.5, 0.5, 0.1178], ["Ga", 0.6667, 0.8333, 0.1178], ["Ga", 0.5, 0.0, 0.1178], ["Ga", 0.6667, 0.3333, 0.1178], ["Ga", 0.8333, 0.6667, 0.1178], ["Ga", 0.8333, 0.1667, 0.1178], ["N", 0.1667, 0.6667, 0.1323], ["N", 0.3333, 1.0, 0.1323], ["N", 0.1667, 0.1667, 0.1323], ["N", 0.3333, 0.5, 0.1323], ["N", 0.5, 0.8333, 0.1323], ["N", 0.5, 0.3333, 0.1323], ["N", 0.6667, 0.6667, 0.1323], ["N", 0.8333, 1.0, 0.1323], ["N", 0.6667, 0.1667, 0.1323], ["N", 0.8333, 0.5, 0.1323], ["N", 0.0, 0.8333, 0.1323], ["N", 1.0, 0.3333, 0.1323], ["Ga", 0.1667, 0.6667, 0.1767], ["Ga", 0.3333, 1.0, 0.1767], ["Ga", 0.1667, 0.1667, 0.1767], ["Ga", 0.3333, 0.5, 0.1767], ["Ga", 0.5, 0.8333, 0.1767], ["Ga", 0.5, 0.3333, 0.1767], ["Ga", 0.6667, 0.6667, 0.1767], ["Ga", 0.8333, 1.0, 0.1767], ["Ga", 0.6667, 0.1667, 0.1767], ["Ga", 0.8333, 0.5, 0.1767], ["Ga", 0.0, 0.8333, 0.1767], ["Ga", 1.0, 0.3333, 0.1767], ["N", 0.0, 0.5, 0.1912], ["N", 0.1667, 0.8333, 0.1912], ["N", 0.0, 0.0, 0.1912], ["N", 0.1667, 0.3333, 0.1912], ["N", 0.3333, 0.6667, 0.1912], ["N", 0.3333, 0.1667, 0.1912], ["N", 0.5, 0.5, 0.1912], ["N", 0.6667, 0.8333, 0.1912], ["N", 0.5, 0.0, 0.1912], ["N", 0.6667, 0.3333, 0.1912], ["N", 0.8333, 0.6667, 0.1912], ["N", 0.8333, 0.1667, 0.1912], ["Ga", 0.0, 0.5, 0.2356], ["Ga", 0.1667, 0.8333, 0.2356], ["Ga", 0.0, 0.0, 0.2356], ["Ga", 0.1667, 0.3333, 0.2356], ["Ga", 0.3333, 0.6667, 0.2356], ["Ga", 0.3333, 0.1667, 0.2356], ["Ga", 0.5, 0.5, 0.2356], ["Ga", 0.6667, 0.8333, 0.2356], ["Ga", 0.5, 0.0, 0.2356], ["Ga", 0.6667, 0.3333, 0.2356], ["Ga", 0.8333, 0.6667, 0.2356], ["Ga", 0.8333, 0.1667, 0.2356], ["N", 0.1667, 0.6667, 0.2501], ["N", 0.3333, 1.0, 0.2501], ["N", 0.1667, 0.1667, 0.2501], ["N", 0.3333, 0.5, 0.2501], ["N", 0.5, 0.8333, 0.2501], ["N", 0.5, 0.3333, 0.2501], ["N", 0.6667, 0.6667, 0.2501], ["N", 0.8333, 1.0, 0.2501], ["N", 0.6667, 0.1667, 0.2501], ["N", 0.8333, 0.5, 0.2501], ["N", 0.0, 0.8333, 0.2501], ["N", 1.0, 0.3333, 0.2501], ["H", 0.3333, 1.0, 0.2732], ["H", 0.1667, 0.1667, 0.2732], ["H", 0.3333, 0.5, 0.2732], ["H", 0.5, 0.8333, 0.2732], ["H", 0.6667, 0.6667, 0.2732], ["H", 0.6667, 0.1667, 0.2732], ["H", 0.8333, 0.5, 0.2732], ["H", 0.0, 0.8333, 0.2732], ["H", 1.0, 0.3333, 0.2732], ["Hf", 0.4224, 0.5998, 0.8543], ["O", 0.5101, 0.495, 0.8439], ["Si", 0.2133, 0.3812, 0.8938], ["Si", 0.4216, 0.5856, 0.777], ["O", 0.4255, 0.7238, 0.7626], ["O", 0.7487, 0.3627, 0.8379], ["Hf", 0.3223, 0.9692, 0.7039], ["Hf", 0.6659, 0.2312, 0.8744], ["Hf", 0.0739, 0.9844, 0.752], ["O", 0.6805, 0.9386, 0.7816], ["O", 0.5131, 0.2714, 0.8578], ["O", 0.8393, 0.2072, 0.8591], ["O", 0.4977, 0.2759, 0.7912], ["N", 0.7256, 0.2576, 0.7819], ["O", 0.6072, 0.8441, 0.716], ["O", 0.9712, 0.9842, 0.9593], ["Si", 0.1559, 0.9597, 0.8278], ["O", 0.7822, 0.8064, 0.8744], ["O", 0.0752, 0.1787, 0.7436], ["O", 0.7529, 0.5712, 0.9666], ["O", 0.018, 0.5166, 0.6783], ["O", 0.8191, 0.1975, 0.6766], ["O", 0.8447, 0.6372, 0.678], ["O", 0.9401, 0.6806, 0.9162], ["O", 0.0705, 0.3002, 0.9128], ["O", 0.8979, 0.9171, 0.7806], ["O", 0.2543, 0.2581, 0.8955], ["O", 0.0525, 0.4968, 0.8276], ["Hf", 0.9063, 0.3236, 0.9327], ["O", 0.0652, 0.5341, 0.8927], ["O", 0.8899, 0.9493, 0.7184], ["Si", 0.7351, 0.8218, 0.7071], ["O", 0.5575, 0.9009, 0.9077], ["Si", 0.8331, 0.0071, 0.7971], ["O", 0.5628, 0.5791, 0.7764], ["Si", 0.3545, 0.5208, 0.9433], ["Si", 0.6004, 0.0137, 0.9347], ["O", 0.7112, 0.681, 0.7255], ["Hf", 0.6556, 0.494, 0.7006], ["O", 0.2495, 0.358, 0.958], ["Si", 0.8419, 0.7476, 0.8491], ["O", 0.778, 0.521, 0.782], ["O", 0.194, 0.0181, 0.9121], ["Hf", 0.9927, 0.6646, 0.7081], ["N", 0.471, 0.0115, 0.9555], ["Hf", 0.3218, 0.1387, 0.8732], ["O", 0.7842, 0.3059, 0.9685], ["O", 0.1917, 0.4249, 0.8598], ["O", 0.508, 0.5444, 0.958], ["Hf", 0.9307, 0.1461, 0.7071], ["N", 0.3535, 0.5291, 0.9056], ["O", 0.9721, 0.4488, 0.7751], ["Hf", 0.1088, 0.6798, 0.9277], ["Hf", 0.7373, 0.9682, 0.8706], ["Hf", 0.7762, 0.6978, 0.7726], ["N", 0.2661, 0.4577, 0.7622], ["Hf", 0.8779, 0.3019, 0.8174], ["O", 0.297, 0.3392, 0.7099], ["Si", 0.823, 0.9473, 0.9416], ["O", 0.9549, 0.2105, 0.962], ["O", 0.7913, 0.4054, 0.9038], ["N", 0.1843, 0.9675, 0.7894], ["O", 0.9268, 0.1735, 0.7956], ["O", 0.9725, 0.7682, 0.7447], ["Hf", 0.1386, 0.1492, 0.9338], ["Si", 0.5519, 0.1759, 0.7771], ["Si", 0.2943, 0.9075, 0.7802], ["O", 0.275, 0.6863, 0.8582], ["O", 0.8755, 0.022, 0.9098], ["Si", 0.3191, 0.9911, 0.9338], ["O", 0.3217, 0.8803, 0.7444], ["O", 0.7518, 0.6839, 0.8179], ["O", 0.5303, 0.5128, 0.6742], ["O", 0.2977, 0.1298, 0.9572], ["O", 0.8197, 0.5977, 0.8629], ["Si", 0.8165, 0.4128, 0.7632], ["O", 0.0053, 0.8352, 0.8391], ["N", 0.8052, 0.4348, 0.7257], ["O", 0.442, 0.0855, 0.9015], ["O", 0.729, 0.7789, 0.9442], ["O", 0.0298, 0.5173, 0.9566], ["N", 0.2516, 0.0806, 0.728], ["O", 0.0897, 0.3689, 0.7123], ["O", 0.818, 0.9677, 0.832], ["Si", 0.6697, 0.6137, 0.9435], ["O", 0.5372, 0.1178, 0.7408], ["Si", 0.8072, 0.5582, 0.8982], ["O", 0.6624, 0.5478, 0.911], ["Hf", 0.4108, 0.8855, 0.8731], ["O", 0.2868, 0.5985, 0.6796], ["O", 0.1842, 0.8505, 0.958], ["Si", 0.1944, 0.3397, 0.7358], ["O", 0.6686, 0.3458, 0.6731], ["O", 0.718, 0.1563, 0.9168], ["O", 0.5087, 0.0328, 0.6814], ["O", 0.3543, 0.5861, 0.8106], ["O", 0.1827, 0.1077, 0.841], ["Hf", 0.6175, 0.4266, 0.8214], ["Hf", 0.6838, 0.2242, 0.7059], ["O", 0.2835, 0.8411, 0.9108], ["Si", 0.3523, 0.2301, 0.7089], ["O", 0.7523, 0.8298, 0.6711], ["Hf", 0.5586, 0.928, 0.7494], ["O", 0.3246, 0.6349, 0.9592], ["O", 0.7597, 0.1121, 0.7294], ["O", 0.1369, 0.6097, 0.7296], ["O", 0.036, 0.1512, 0.6676], ["O", 0.4593, 0.0135, 0.7909], ["O", 0.346, 0.158, 0.6759], ["O", 0.5126, 0.3161, 0.7204], ["N", 0.1538, 0.8191, 0.6827], ["O", 0.7036, 0.9788, 0.9585], ["Hf", 0.1757, 0.5769, 0.7794], ["O", 0.2812, 0.9525, 0.8492], ["Si", 0.1468, 0.5302, 0.6991], ["Si", 0.1318, 0.5394, 0.8597], ["O", 0.586, 0.0424, 0.856], ["O", 0.541, 0.7995, 0.8576], ["O", 0.2281, 0.7578, 0.7964]]}, "definitions": "The barrier for holes is the channel's valence edge less the insulator's, and that for electrons is the insulator's conduction edge less the channel's. By our own rule, the glass's valence edge passes over one filled level for every 20 anions, which in oxides usually puts it 0.2 to 0.7 eV under the highest, and with nitrogen can put it further. Its conduction edge passes over up to as many empty levels that are spread over fewer than ten atoms.", "run_times": ["r²SCAN and HSE06 on the channel's crystal (4 atoms): 11 s on 16 vCPUs (Intel Xeon).", "melt, quench and vibrations of the glass with PET-MAD, 6 runs (110 atoms): 925 to 1,493 s each on 4 vCPUs (Intel Xeon).", "r²SCAN relaxation of the glass in the DFT code, 6 runs (110 atoms): 160 to 501 s each on 16 vCPUs (AMD EPYC).", "levels of the glass in the DFT code, once with HSE06 and twice with dielectric-dependent PBE0, 6 runs (110 atoms): 530 to 707 s each on 16 vCPUs (AMD EPYC, Intel Xeon).", "melt and quench of the insulator on the channel with PET-MAD, 10 runs (287 atoms): 1,069 to 3,709 s each on 16 vCPUs (AMD EPYC, Intel Xeon).", "r²SCAN relaxation of the stack in the DFT code, 10 runs (377 atoms): 346 to 1,302 s each on 16 vCPUs (AMD EPYC, Intel Xeon)."]}